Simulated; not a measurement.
{"material": "Re on O-terminated diamond(111)", "family": "contacts to diamond", "design": {"semiconductor": "diamond", "face": "(111)", "contact": "Re", "termination": "O"}, "name": "Re on O-terminated diamond(111)", "semiconductor": "diamond", "semiconductor_face": "(111)", "contact": "Re", "contact_structure": "hcp", "contact_space_group": "P6_3/mmc", "spin": "none, so any magnetic order is left out", "terminating_element": "O", "segregated_element": null, "method": "Periodic cells of alternating semiconductor and contact, each with two interfaces and its own orientation of the contact, which takes the strain. The learned potential PET-MAD chose each cell's endings and arrangement. Our DFT code then relaxed all but the semiconductor's middle in r²SCAN (PAW, 480 eV). A barrier joins r²SCAN's Fermi level to the bulk's HSE06 band edges through the electrostatic potential in that middle, with spin–orbit coupling in the valence edge. It and the interface energy are means of the cell's two interfaces. The interface energy is against the bulk semiconductor and the strained contact, whose strain energy is the learned potential's, at the chemical potentials given, which are in the middle of any range that is left free, and against the pure element for any added atoms. That with no reservoir has each cell at the potentials that favour it least, of those that the two crystals allow. A relaxation has settled once its forces are under 0.12 eV/Å and the next step promises under 0.03 eV, or once they are under 0.35 eV/Å and two steps have gained under 0.03 eV.", "check_against_measurements": {"summary": "This method failed its comparison with measurements on such contacts. Against published hole barriers of 38 contacts on bare or terminated diamond, it was 0.62 eV off (root mean square), and 0.31 eV too high on average. The difference between two contacts or terminations was 0.66 eV off, which ties with the 0.67 eV of predicting none. Compounds and interface energies are unchecked. That comparison came before terminated faces were made to keep their order, and a rerun of most of those cases was no better. The calculated gap is 5.30 eV, against a measured 5.47 (as quoted by Baumann and Nemanich, Journal of Applied Physics 83, 2072, 1998). So these values are this method's, and aren't known to be a real contact's.", "properties": {}}, "notes": ["with one cell, the barrier is that of the arrangement found, and another search could give a different one", "the interface energy includes the added atoms' binding, against their own gas or crystal, so it can be negative", "every interface is clean and at 0 K; the search lets the outer 3 to 4 Å of each crystal mix, which for a reactive metal can take up most or all of the contact, as that may be only 11 Å thick", "the search is short and can miss the lowest arrangement, and the barriers have no image lowering or band bending", "the k-mesh is shifted to leave out the zone's centre, so states at a band's very edge aren't sampled; a negative barrier means that the Fermi level lies in the band, and its size is rough", "VASP supplied the band edges' small steps from the k-mesh to the true extrema, and the spin–orbit shift", "each face has one terminating atom for each of its outer atoms, and the search favoured arrangements that keep that layer on it under the contact"], "electron_barrier_eV": 3.22, "hole_barrier_eV": 2.07, "hse06_band_gap_eV": 5.3, "interface_energy_J_per_m2": -2.36, "interface_energy_with_no_reservoir_J_per_m2": -2.36, "values_are": "means over the cells", "cells_without_a_result": 0, "barrier_standard_error_eV": 0.52, "barrier_standard_error_is": "from the 0.52 eV by which such a contact's cells usually scatter", "chemical_potentials_against_the_elements_eV": {"C": 0.0, "Re": 0.0}, "cells": [{"contact_face": "(10-11)", "contact_strains_percent": [5.4, -0.5], "area_angstrom2": 43.9, "formula": "C160O16Re42", "electron_barrier_eV": 3.22, "hole_barrier_eV": 2.07, "interface_energy_J_per_m2": -2.36, "k_mesh": [4, 4, 1], "largest_force_eV_per_angstrom": 0.328, "relaxation_settled": true, "thickest_mixed_layer_angstrom": 0.0, "contact_atoms": 42, "contact_atoms_over_3.6_angstrom_from_the_semiconductors": 30, "structure_from_the_learned_potential": {"lattice_angstrom": [[-1.259, 6.541, 0.0], [-6.294, -2.18, 0.0], [-1.655, 0.045, 37.307]], "species": ["Re", "Re", "Re", "Re", "Re", "Re", "Re", "Re", "Re", "Re", "Re", "Re", "O", "O", "O", "O", "O", "O", "O", "O", "C", "C", "C", "C", "C", "C", "C", "C", "C", "C", "C", "C", "C", "C", "C", "C", "C", "C", "C", "C", "C", "C", "C", "C", "C", "C", "C", "C", "C", "C", "C", "C", "C", "C", "C", "C", "C", "C", "C", "C", "C", "C", "C", "C", "C", "C", "C", "C", "C", "C", "C", "C", "C", "C", "C", "C", "C", "C", "C", "C", "C", "C", "C", "C", "C", "C", "C", "C", "C", "C", "C", "C", "C", "C", "C", "C", "C", "C", "C", "C", "C", "C", "C", "C", "C", "C", "C", "C", "C", "C", "C", "C", "C", "C", "C", "C", "C", "C", "C", "C", "C", "C", "C", "C", "C", "C", "C", "C", "C", "C", "C", "C", "C", "C", "C", "C", "C", "C", "C", "C", "C", "C", "C", "C", "C", "C", "C", "C", "C", "C", "C", "C", "C", "C", "C", "C", "C", "C", "C", "C", "C", "C", "C", "C", "C", "C", "C", "C", "C", "C", "C", "C", "C", "C", "C", "C", "C", "C", "C", "C", "O", "O", "O", "O", "O", "O", "O", "O", "Re", "Re", "Re", "Re", "Re", "Re", "Re", "Re", "Re", "Re", "Re", "Re", "Re", "Re", "Re", "Re", "Re", "Re", "Re", "Re", "Re", "Re", "Re", "Re", "Re", "Re", "Re", "Re", "Re", "Re"], "cartesian_positions_angstrom": [[-6.892, 1.151, -15.83], [-4.406, -0.398, -15.737], [-3.167, 4.705, -15.733], [-0.505, 0.441, -15.303], [-3.135, 1.957, -15.301], [-5.597, 3.38, -15.301], [-2.587, -0.126, -13.796], [-1.17, 2.318, -13.677], [-1.399, 5.043, -13.448], [-5.001, 1.31, -13.436], [-4.997, -1.318, -13.342], [-3.678, 3.725, -13.335], [-6.28, 2.202, -11.998], [-0.013, -0.004, -11.979], [-3.76, 2.16, -11.972], [-5.057, 4.322, -11.947], [-2.511, 0.003, -11.903], [-2.506, 4.37, -11.884], [-5.03, 0.012, -11.877], [-1.258, 2.174, -11.845], [-6.286, 2.182, -10.566], [-1.253, 6.532, -10.552], [-2.517, 0.0, -10.552], [-3.78, 2.182, -10.548], [-5.034, 4.351, -10.535], [-1.255, 2.176, -10.5], [-2.52, 4.363, -10.498], [-5.036, 0.004, -10.492], [-5.032, 2.9, -10.028], [-1.252, 5.081, -10.032], [-5.032, -1.46, -10.025], [-3.783, 5.087, -10.009], [-1.252, 0.715, -10.008], [-3.776, 0.733, -10.01], [-2.521, 2.908, -10.0], [-6.293, 0.736, -10.003], [-5.03, 2.9, -8.475], [-5.034, -1.459, -8.474], [-1.246, 5.093, -8.479], [-3.785, 5.09, -8.47], [-1.248, 0.72, -8.469], [-2.522, 2.896, -8.462], [-3.773, 0.732, -8.469], [-6.299, 0.737, -8.468], [-1.263, 3.64, -7.958], [-6.288, -0.724, -7.956], [-3.779, -0.723, -7.955], [-2.516, 5.808, -7.96], [-6.284, 3.63, -7.958], [-3.775, 3.634, -7.954], [-5.037, 1.45, -7.95], [-2.512, 1.443, -7.95], [-3.779, -0.729, -6.414], [-1.266, 3.634, -6.419], [-6.289, 3.63, -6.416], [-3.777, 3.626, -6.414], [-6.292, -0.731, -6.415], [-2.516, 5.816, -6.418], [-2.508, 1.452, -6.413], [-5.034, 1.46, -6.409], [-1.253, 2.181, -5.901], [-2.518, -0.002, -5.906], [-5.032, 4.358, -5.906], [-2.522, 4.362, -5.908], [-6.29, -2.185, -5.903], [-3.77, 2.174, -5.9], [-6.302, 2.177, -5.904], [-5.035, 0.002, -5.904], [-1.256, 2.184, -4.363], [0.002, -0.0, -4.364], [-2.521, 4.362, -4.37], [-5.035, 4.36, -4.368], [-3.775, 2.181, -4.363], [-6.297, 2.183, -4.365], [-2.514, 0.001, -4.368], [-5.034, 0.001, -4.365], [-5.033, -1.454, -3.853], [-6.292, 0.73, -3.853], [-3.779, 5.09, -3.854], [-3.773, 0.726, -3.853], [-5.036, 2.907, -3.855], [-1.262, 5.086, -3.852], [-1.257, 0.729, -3.854], [-2.516, 2.909, -3.852], [-5.036, -1.454, -2.313], [-6.294, 0.727, -2.313], [-3.777, 5.088, -2.313], [-3.777, 0.727, -2.313], [-5.036, 2.907, -2.313], [-1.259, 5.088, -2.313], [-1.259, 0.727, -2.313], [-2.518, 2.907, -2.313], [-3.777, -0.727, -1.799], [-5.036, 1.454, -1.799], [-2.518, 5.814, -1.799], [-2.518, 1.454, -1.799], [-3.777, 3.634, -1.799], [-6.294, 3.634, -1.799], [-6.294, -0.727, -1.799], [-1.259, 3.634, -1.799], [-3.777, -0.727, -0.257], [-5.036, 1.454, -0.257], [-2.518, 5.814, -0.257], [-2.518, 1.454, -0.257], [-3.777, 3.634, -0.257], [-6.294, 3.634, -0.257], [-6.294, -0.727, -0.257], [-1.259, 3.634, -0.257], [-2.518, 0.0, 0.257], [-3.777, 2.18, 0.257], [-6.294, -2.18, 0.257], [-1.259, 2.18, 0.257], [-2.518, 4.361, 0.257], [-5.036, 4.361, 0.257], [-5.036, 0.0, 0.257], [-6.294, 2.18, 0.257], [-2.518, 0.0, 1.799], [-3.777, 2.18, 1.799], [-6.294, -2.18, 1.799], [-1.259, 2.18, 1.799], [-2.518, 4.361, 1.799], [-5.036, 4.361, 1.799], [-5.036, 0.0, 1.799], [-6.294, 2.18, 1.799], [-1.259, 0.727, 2.313], [-2.518, 2.907, 2.313], [-5.036, -1.454, 2.313], [-6.294, 0.727, 2.313], [-1.259, 5.088, 2.313], [-3.777, 5.088, 2.313], [-3.777, 0.727, 2.313], [-5.036, 2.907, 2.313], [-1.264, 0.726, 3.852], [-2.517, 2.904, 3.854], [-5.03, -1.451, 3.851], [-6.291, 0.722, 3.853], [-1.261, 5.086, 3.854], [-3.77, 5.089, 3.853], [-3.778, 0.724, 3.852], [-5.035, 2.912, 3.853], [-2.516, 5.819, 4.37], [-5.035, 1.456, 4.361], [-3.771, -0.729, 4.364], [-6.293, -0.733, 4.361], [-1.258, 3.632, 4.362], [-2.52, 1.45, 4.371], [-3.774, 3.635, 4.366], [-6.296, 3.636, 4.363], [-5.037, 1.449, 5.899], [-2.517, 5.812, 5.909], [-1.257, 3.64, 5.898], [-6.287, -0.719, 5.9], [-2.516, 1.455, 5.909], [-3.778, 3.632, 5.906], [-3.774, -0.726, 5.904], [-6.293, 3.635, 5.902], [-3.779, 2.173, 6.413], [-2.52, 4.362, 6.418], [-2.521, 0.0, 6.422], [-6.294, 2.178, 6.413], [-1.251, 2.188, 6.408], [-7.548, 4.366, 6.407], [-5.034, 4.364, 6.419], [-5.029, 0.002, 6.425], [-3.773, 2.174, 7.95], [-1.252, 2.185, 7.946], [-2.52, 4.374, 7.957], [-6.292, 2.178, 7.952], [-7.544, 4.363, 7.946], [-2.517, 0.005, 7.975], [-5.033, 4.368, 7.968], [-5.03, 0.004, 7.979], [-5.032, 2.904, 8.435], [-1.25, 0.728, 8.438], [-2.517, 2.915, 8.451], [-5.034, -1.449, 8.48], [-6.282, 0.729, 8.489], [-1.255, 5.091, 8.494], [-3.778, 5.098, 8.499], [-3.775, 0.728, 8.511], [-2.512, 2.923, 9.799], [-5.036, 2.9, 9.822], [-1.266, 0.717, 9.824], [-1.26, 5.082, 9.848], [-5.015, -1.421, 9.896], [-6.308, 0.744, 9.914], [-3.759, 5.089, 9.928], [-3.784, 0.713, 9.944], [-6.396, -0.814, 11.283], [-5.067, 4.221, 11.292], [-5.07, 1.596, 11.38], [-2.374, 0.04, 11.394], [-2.594, 2.765, 11.629], [-1.184, 5.215, 11.74], [-4.476, -0.482, 13.251], [-3.268, 4.639, 13.251], [-0.64, 3.127, 13.253], [-5.668, 3.297, 13.688], [-0.611, 0.372, 13.684], [-3.188, 1.75, 13.778], [-5.266, 1.11, 15.409], [-2.7, -0.372, 15.408], [-1.454, 4.753, 15.384], [-3.849, 3.491, 15.736], [-1.346, 2.048, 15.733], [-5.108, -1.579, 15.718], [-3.393, 1.39, 17.444], [-0.868, -0.05, 17.418], [-5.906, 2.857, 17.42], [-2.041, 3.733, 17.813], [-5.823, 0.086, 17.838], [-4.567, 5.175, 17.838], [-1.585, 1.634, 19.52], [-6.619, 4.522, 19.539], [-4.087, 3.077, 19.52], [-6.459, 1.833, 19.85], [-3.981, 0.371, 19.876], [-2.735, 5.498, 19.848]]}, "structure_relaxed_in_r2scan": {"lattice_angstrom": [[-1.259, 6.541, 0.0], [-6.294, -2.18, 0.0], [-1.653, 0.059, 37.32]], "species": ["Re", "Re", "Re", "Re", "Re", "Re", "Re", "Re", "Re", "Re", "Re", "Re", "O", "O", "O", "O", "O", "O", "O", "O", "C", "C", "C", "C", "C", "C", "C", "C", "C", "C", "C", "C", "C", "C", "C", "C", "C", "C", "C", "C", "C", "C", "C", "C", "C", "C", "C", "C", "C", "C", "C", "C", "C", "C", "C", "C", "C", "C", "C", "C", "C", "C", "C", "C", "C", "C", "C", "C", "C", "C", "C", "C", "C", "C", "C", "C", "C", "C", "C", "C", "C", "C", "C", "C", "C", "C", "C", "C", "C", "C", "C", "C", "C", "C", "C", "C", "C", "C", "C", "C", "C", "C", "C", "C", "C", "C", "C", "C", "C", "C", "C", "C", "C", "C", "C", "C", "C", "C", "C", "C", "C", "C", "C", "C", "C", "C", "C", "C", "C", "C", "C", "C", "C", "C", "C", "C", "C", "C", "C", "C", "C", "C", "C", "C", "C", "C", "C", "C", "C", "C", "C", "C", "C", "C", "C", "C", "C", "C", "C", "C", "C", "C", "C", "C", "C", "C", "C", "C", "C", "C", "C", "C", "C", "C", "C", "C", "C", "C", "C", "C", "O", "O", "O", "O", "O", "O", "O", "O", "Re", "Re", "Re", "Re", "Re", "Re", "Re", "Re", "Re", "Re", "Re", "Re", "Re", "Re", "Re", "Re", "Re", "Re", "Re", "Re", "Re", "Re", "Re", "Re", "Re", "Re", "Re", "Re", "Re", "Re"], "cartesian_positions_angstrom": [[-6.892, 1.144, -15.833], [-4.431, -0.414, -15.738], [-3.178, 4.672, -15.738], [-0.518, 0.449, -15.334], [-3.124, 1.954, -15.327], [-5.581, 3.412, -15.347], [-2.595, -0.143, -13.821], [-1.157, 2.34, -13.7], [-1.388, 5.03, -13.432], [-5.015, 1.318, -13.428], [-4.985, -1.31, -13.356], [-3.683, 3.745, -13.349], [-6.288, 2.195, -11.98], [-0.008, -0.001, -11.99], [-3.767, 2.168, -11.973], [-5.06, 4.329, -11.942], [-2.512, 0.012, -11.916], [-2.514, 4.378, -11.878], [-5.026, 0.012, -11.876], [-1.257, 2.182, -11.849], [-6.293, 2.178, -10.57], [-1.26, 6.539, -10.566], [-2.523, -0.003, -10.56], [-3.792, 2.183, -10.556], [-5.034, 4.361, -10.541], [-1.256, 2.188, -10.506], [-2.514, 4.363, -10.504], [-5.033, 0.003, -10.502], [-5.045, 2.911, -10.037], [-1.251, 5.091, -10.034], [-5.036, -1.459, -10.031], [-3.778, 5.087, -10.018], [-1.261, 0.724, -10.029], [-3.778, 0.732, -10.019], [-2.528, 2.908, -10.011], [-6.29, 0.732, -10.009], [-5.036, 2.903, -8.485], [-5.033, -1.462, -8.481], [-1.258, 5.088, -8.48], [-3.782, 5.092, -8.479], [-1.253, 0.72, -8.484], [-2.525, 2.904, -8.475], [-3.774, 0.734, -8.476], [-6.296, 0.733, -8.473], [-1.263, 3.634, -7.958], [-6.291, -0.729, -7.968], [-3.778, -0.723, -7.963], [-2.52, 5.814, -7.962], [-6.293, 3.628, -7.964], [-3.781, 3.635, -7.966], [-5.036, 1.455, -7.957], [-2.512, 1.451, -7.964], [-3.779, -0.726, -6.422], [-1.259, 3.635, -6.417], [-6.294, 3.637, -6.422], [-3.78, 3.637, -6.426], [-6.292, -0.728, -6.426], [-2.516, 5.814, -6.42], [-2.517, 1.454, -6.424], [-5.033, 1.456, -6.418], [-1.257, 2.178, -5.913], [-2.518, 0.001, -5.912], [-5.036, 4.362, -5.908], [-2.519, 4.36, -5.909], [-6.294, -2.18, -5.907], [-3.774, 2.184, -5.907], [-6.294, 2.183, -5.912], [-5.036, 0.0, -5.91], [-1.258, 2.181, -4.371], [-0.0, 0.002, -4.365], [-2.52, 4.363, -4.366], [-5.039, 4.363, -4.367], [-3.777, 2.181, -4.366], [-6.294, 2.18, -4.37], [-2.52, -0.0, -4.369], [-5.038, 0.002, -4.368], [-5.037, -1.45, -3.853], [-6.296, 0.728, -3.853], [-3.78, 5.088, -3.853], [-3.778, 0.726, -3.854], [-5.037, 2.909, -3.854], [-1.257, 5.088, -3.855], [-1.26, 0.727, -3.855], [-2.517, 2.908, -3.855], [-5.036, -1.454, -2.313], [-6.294, 0.727, -2.313], [-3.777, 5.088, -2.313], [-3.777, 0.727, -2.313], [-5.036, 2.907, -2.313], [-1.259, 5.088, -2.313], [-1.259, 0.727, -2.313], [-2.518, 2.907, -2.313], [-3.777, -0.727, -1.799], [-5.036, 1.454, -1.799], [-2.518, 5.814, -1.799], [-2.518, 1.454, -1.799], [-3.777, 3.634, -1.799], [-6.294, 3.634, -1.799], [-6.294, -0.727, -1.799], [-1.259, 3.634, -1.799], [-3.777, -0.727, -0.257], [-5.036, 1.454, -0.257], [-2.518, 5.814, -0.257], [-2.518, 1.454, -0.257], [-3.777, 3.634, -0.257], [-6.294, 3.634, -0.257], [-6.294, -0.727, -0.257], [-1.259, 3.634, -0.257], [-2.518, 0.0, 0.257], [-3.777, 2.18, 0.257], [-6.294, -2.18, 0.257], [-1.259, 2.18, 0.257], [-2.518, 4.361, 0.257], [-5.036, 4.361, 0.257], [-5.036, 0.0, 0.257], [-6.294, 2.18, 0.257], [-2.518, 0.0, 1.799], [-3.777, 2.18, 1.799], [-6.294, -2.18, 1.799], [-1.259, 2.18, 1.799], [-2.518, 4.361, 1.799], [-5.036, 4.361, 1.799], [-5.036, 0.0, 1.799], [-6.294, 2.18, 1.799], [-1.259, 0.727, 2.313], [-2.518, 2.907, 2.313], [-5.036, -1.454, 2.313], [-6.294, 0.727, 2.313], [-1.259, 5.088, 2.313], [-3.777, 5.088, 2.313], [-3.777, 0.727, 2.313], [-5.036, 2.907, 2.313], [-1.262, 0.726, 3.855], [-2.523, 2.907, 3.854], [-5.039, -1.456, 3.854], [-6.298, 0.727, 3.851], [-1.261, 5.085, 3.857], [-3.778, 5.084, 3.854], [-3.777, 0.725, 3.856], [-5.039, 2.907, 3.855], [-2.521, 5.814, 4.37], [-5.038, 1.451, 4.367], [-3.778, -0.731, 4.366], [-6.295, -0.727, 4.37], [-1.264, 3.631, 4.371], [-2.519, 1.454, 4.367], [-3.78, 3.632, 4.374], [-6.296, 3.634, 4.371], [-5.038, 1.451, 5.906], [-2.52, 5.813, 5.911], [-1.265, 3.632, 5.912], [-6.291, -0.729, 5.909], [-2.514, 1.449, 5.907], [-3.783, 3.637, 5.916], [-3.782, -0.727, 5.91], [-6.294, 3.631, 5.912], [-3.776, 2.172, 6.414], [-2.524, 4.365, 6.429], [-2.524, -0.006, 6.426], [-6.3, 2.173, 6.421], [-1.252, 2.179, 6.42], [-7.551, 4.357, 6.421], [-5.039, 4.366, 6.435], [-5.038, 0.002, 6.426], [-3.776, 2.176, 7.954], [-1.251, 2.181, 7.957], [-2.516, 4.367, 7.975], [-6.294, 2.181, 7.963], [-7.548, 4.366, 7.962], [-2.527, 0.001, 7.978], [-5.038, 4.371, 7.984], [-5.035, 0.0, 7.979], [-5.036, 2.906, 8.448], [-1.261, 0.725, 8.452], [-2.518, 2.905, 8.458], [-5.038, -1.447, 8.493], [-6.285, 0.731, 8.506], [-1.255, 5.095, 8.509], [-3.777, 5.094, 8.514], [-3.782, 0.727, 8.517], [-2.519, 2.914, 9.799], [-5.042, 2.902, 9.823], [-1.263, 0.712, 9.826], [-1.269, 5.082, 9.866], [-5.017, -1.421, 9.893], [-6.312, 0.74, 9.923], [-3.771, 5.09, 9.938], [-3.785, 0.718, 9.928], [-6.391, -0.834, 11.299], [-5.088, 4.22, 11.305], [-5.059, 1.594, 11.374], [-2.391, 0.061, 11.379], [-2.621, 2.751, 11.649], [-1.184, 5.234, 11.77], [-4.493, -0.502, 13.296], [-3.261, 4.643, 13.282], [-0.656, 3.138, 13.276], [-5.643, 3.325, 13.687], [-0.602, 0.419, 13.687], [-3.183, 1.767, 13.782], [-5.275, 1.119, 15.409], [-2.697, -0.367, 15.413], [-1.443, 4.781, 15.394], [-3.824, 3.524, 15.759], [-1.341, 2.091, 15.758], [-5.091, -1.54, 15.762], [-3.411, 1.374, 17.451], [-0.882, -0.054, 17.433], [-5.912, 2.848, 17.433], [-2.021, 3.776, 17.817], [-5.814, 0.121, 17.835], [-4.55, 5.204, 17.836], [-1.608, 1.626, 19.51], [-6.635, 4.51, 19.507], [-4.091, 3.058, 19.51], [-6.451, 1.85, 19.859], [-3.989, 0.369, 19.875], [-2.735, 5.517, 19.856]]}}], "run_times": ["structure search with the learned potential PET-MAD, 3 runs (104 to 272 atoms): 540 to 2,178 s each on 16 vCPUs (AMD EPYC, Intel Xeon).", "r²SCAN relaxation in our DFT code (218 atoms): 661 s on 16 vCPUs (Intel Xeon).", "r²SCAN single point in our DFT code (218 atoms): 1,004 s on 16 vCPUs (Intel Xeon)."]}